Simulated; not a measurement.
{"formula": "LiYPdGe", "space_group": "F-43m", "property": "refractive index and optical absorption", "method": {"name": "r²SCAN by independent particles, moved to HSE06's gap, without excitons, local fields, phonons or spin–orbit coupling", "program": "dft", "known_error": "In our tests on 54 crystals with direct gaps over 1.2 eV, it missed the refractive index measured below the gap by 3% on average, while Abbe numbers were about a quarter too high, and absorption near the edge was often only half the measured."}, "notes": ["The onsets share the error of HSE06's gap. In our tests on nine compounds of Pd, Pt or Ir without moments, none an oxide, fluoride or chloride, HSE06 missed the measured gap by 0.3 eV on average, either way.", "Coordinates of k are in the reciprocal axes of the conventional cell.", "The remaining notes are on the crystal's structure and ground state.", "In an intermetallic compound, boride, carbide or silicide of a transition metal, the gap in r²SCAN can be too wide as well as too narrow."], "caution": "Some of these results are doubtful; see the notes after them.", "structure": {"cell": {"a": 6.496}, "sites": [["Li", "4a", 0, 0, 0], ["Y", "4c", 0.25, 0.25, 0.25], ["Pd", "4b", 0.5, 0.5, 0.5], ["Ge", "4d", 0.75, 0.75, 0.75]], "relaxed_in": "r²SCAN", "starting_structure": "a calculated one from the Open Quantum Materials Database"}, "values": {"refractive_index_at_long_wavelengths": 4.45, "electronic_permittivity": 19.8, "refractive_index_at_589_nm": 4.44, "abbe_number": null, "onset_of_direct_absorption_at_1_per_μm_eV": 1.09, "onset_above_band_gap_eV": 0.48, "onset_of_direct_absorption_at_10_per_μm_eV": 1.11, "direct_absorption_at_589_nm_per_μm": 41, "efficiency_of_an_ideal_solar_cell_0.5_μm_thick_by_direct_absorption_percent": 13.3}, "ground_state": {"method": "r²SCAN", "program": "dft", "energy_above_hull_meV_per_atom": 55, "magnetic_order": "none"}, "notes_on_the_results": {"notes": ["Every transition is moved up by 0.11 eV, which makes the least direct gap 1.09 eV, as in HSE06. The band gap in HSE06 is 0.60 eV, and without phonons nothing is absorbed between the two.", "The transition across r²SCAN's least direct gap, at a point near k = (0.22, 0.11, 0), is allowed: its Kane energy 2|p|²/m is 2.34 eV, as a mean over polarisations.", "Up to 8 eV, the mean ε₂, smoothed by 0.1 eV, has peaks of 21 at 2.4 eV, 21 at 4.2 eV and 9.8 at 6.4 eV.", "Light of 589 nm lies above the direct gap, so the index there is the real part of a complex one, which we haven't tested and which can change fast with the wavelength. The index doesn't rise from 656 nm to 486, where it is 4.44 and 3.70, so it has no Abbe number.", "Sunlight (AM1.5G) offers 62.1 mA/cm² above the band gap of 0.60 eV, of which a film 500 nm thick on a mirror, with no reflection at its front, absorbs 44.5 by direct transitions. With only the radiative loss of a perfect absorber with that gap, a film's efficiency would be 13.3%. With so indirect a gap a real film also absorbs with a phonon's help, as silicon does, and could be far more efficient."]}, "run_times": {"this_property": ["HSE06 single point with band energies (4 atoms, 6×6×6 k-mesh, bands at 3 k-points): 12 s on 16 vCPUs (Intel Xeon).", "r²SCAN single point with independent-particle optics (4 atoms, 8×8×8 k-mesh, 48 bands, k·p interpolation between the k-points): 16 s on 4 vCPUs (Intel Xeon).", "r²SCAN single point with independent-particle optics (4 atoms, 8×8×8 k-mesh, 1 k-point for the optics, 17 empty bands): 12 s on 4 vCPUs (Intel Xeon).", "Together these used 5.1 vCPU-minutes."]}}